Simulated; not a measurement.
{"fragment": "I2", "formula": "I2", "face": "HfSi(210)", "about": "Part of a network of reactions for the thermal atomic layer deposition of HfSi on itself. The slab was cut from the crystal at rev-vdW-DF2's lattice (a = 6.878, b = 3.778, c = 5.234 Å), and is 6.0 Å thick, with its lowest 42% of atoms held and Si outermost. In rev-vdW-DF2 it had the lowest surface energy of 39 endings of 9 low-index faces that aren't polar, each in its smallest cell, at chemical potentials midway between those of the film's equilibria with its two neighbouring solids. In rev-vdW-DF2's tests of this slab with Cl, CO and an adatom, a finer k-mesh than the energies' moved an energy of adsorption by up to 0.004 eV (0.2%), a wider cell (where the site was the same) by 0.009 eV (0.5%), and more held layers by 0.07 eV (4.1%), where the percentages are of those energies' mean size.", "method": "Plane-wave PAW DFT. rev-vdW-DF2 made the structures and vibrations, from starts that learned potentials proposed, and r²SCAN+rVV10, optB88-vdW and RPBE are single points on those structures. optB88-vdW is close kin to rev-vdW-DF2, so their agreement shows little, and RPBE has no dispersion, so it binds large fragments too weakly. A star marks what is adsorbed. Each fragment is alone in its cell on a clean face, where a film that grows is crowded and rough. Energies are electronic, with no zero-point energy unless they say so. The slab is Hf24Si24, with its lowest 20 atoms held, in a cell of 1.07 nm² by 25 Å, with a dipole correction. Its k-mesh is 2×2 shifted for structures and 3×3 for energies, which are extrapolated from a Gaussian smearing of 0.2 eV. Each energy had a search for lower electronic states. rev-vdW-DF2's also tested for a magnet, and the other methods have spin only where it found one. Free molecules and solids were relaxed in rev-vdW-DF2 too, in cells and meshes of their own, and each method has one cutoff for them and the slab. Atoms count as bonded within 1.22 times the sum of their covalent radii plus 0.1 Å, and hollows of different stacking aren't told apart. Wavenumbers are with the slab held still, so by the reduced mass the stretch of a bond to one of its atoms is too low, by up to about half where that atom is much the lighter.", "search": "The learned potential PET-MAD relaxed 40 starts, which were made by docking it at random sites. Another learned potential relaxed 48 more starts. DFT relaxed 3 of the proposed structures.", "known_errors": ["Against 9 binding energies of H, O and small molecules on Ru, Rh and Ir, derived from measurements, the mean absolute error was 0.33 eV (29% of the mean size) in rev-vdW-DF2, 0.49 (43%) in r²SCAN+rVV10, 0.33 (29%) in optB88-vdW and 0.29 (25%) in RPBE. In rev-vdW-DF2, all of them were too strong. RPBE's error is mostly that of NH₃ and two alkanes, which it binds too weakly or not at all. In rev-vdW-DF2, 7 differences between them of over 0.2 eV (0.61 on average) were 25% off, and 100% had the right sign. So rev-vdW-DF2 missed our pass mark (0.2 eV and 25%, with differences under 50% off and 85% right in sign). Trends between faces are barely tested. No measured case had a halogen, a precursor or a large ligand, or was on Mo or a compound.", "A random 75 early fragments were searched again, about three times as hard and from another seed. In rev-vdW-DF2 that found a state over 0.1 eV lower (3% of a mean formation energy) in 6 of them, by at most 0.8 eV. The larger ones among them had had about 50 to 65 starts on PET-MAD, where later ones have 112."], "first_starts_that_became_something_else_on_PET-MAD": {"2 I*": 40}, "outcome": "No minimum was found in which it stays whole. In rev-vdW-DF2 the lowest of its starts relaxed to 2 I*.", "run_times": ["a search for a fragment's poses with the learned potential PET-MAD (50 atoms): 69 s on 16 vCPUs (Intel Xeon).", "relaxations with a learned potential, and not DFT (50 atoms): 9 s on one shared H100.", "rev-vdW-DF2 relaxation of a slab, 4 runs (48 to 50 atoms): 65 to 457 s each on 16 vCPUs (AMD EPYC, Intel Xeon).", "rev-vdW-DF2 single point on a slab, with a search for lower electronic states, 2 runs (48 atoms): 46 to 207 s each on 16 vCPUs (AMD EPYC).", "r²SCAN+rVV10 single point on a slab, with a search for lower electronic states (48 atoms): 94 s on 16 vCPUs (AMD EPYC).", "optB88-vdW single point on a slab, with a search for lower electronic states (48 atoms): 55 s on 16 vCPUs (Intel Xeon).", "RPBE single point on a slab, with a search for lower electronic states (48 atoms): 33 s on 16 vCPUs (AMD EPYC)."]}